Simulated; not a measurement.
{"formula": "C12H15ClO3", "space_group": "P2_1", "property": "spin–orbit splittings at the band edges", "method": {"name": "r²SCAN with spin–orbit coupling", "program": "dft", "known_error": "In our tests on 11 semiconductors with no atom heavier than tellurium, r²SCAN's split-off energies were typically 5% under the measured ones (in Carrier and Wei, arXiv:cond-mat/0403409), while its gaps are usually too narrow, and its spin splittings have had only one test against measurement (Sakano et al., arXiv:1205.3005)."}, "notes": ["The bands, and so the gap, were made self-consistent with spin–orbit coupling, with no atom moved.", "Coordinates of k are in the reciprocal axes of the conventional cell.", "The remaining notes are on the crystal's structure and ground state.", "In a crystal of molecules, the gap in r²SCAN+rVV10 was typically 35 to 45% narrower than by G₀W₀ in our tests."], "values": {"r²SCAN_gap_without_the_coupling_eV": 4.2, "r²SCAN_gap_with_the_coupling_eV": 4.2, "valence_top_at": "zone-boundary point k = (0, 0, 0.5)", "conduction_bottom_at": "Γ", "valence_spin_splitting_meV": 0, "valence_spin_splitting_coefficient_α_eV_Å": "under 0.05", "conduction_spin_splitting_meV": 0, "conduction_spin_splitting_coefficient_α_eV_Å": "under 0.05"}, "structure": {"cell": {"a": 6.279, "b": 9.375, "c": 8.829, "beta": 90.4}, "sites": [["C", "2a", 0.0008, 0, 0.3774], ["C", "2a", 0.0572, 0.1475, 0.314], ["C", "2a", 0.1022, 0.145, 0.1437], ["C", "2a", 0.1704, 0.0611, 0.8275], ["C", "2a", 0.1849, 0.899, 0.3867], ["C", "2a", 0.2516, 0.2059, 0.3982], ["C", "2a", 0.2885, 0.9082, 0.0569], ["C", "2a", 0.304, 0.0635, 0.107], ["C", "2a", 0.3361, 0.0216, 0.9444], ["C", "2a", 0.3977, 0.9585, 0.4314], ["C", "2a", 0.4435, 0.1092, 0.3705], ["C", "2a", 0.4951, 0.1079, 0.2011], ["H", "2a", 0.0339, 0.6002, 0.9185], ["H", "2a", 0.042, 0.221, 0.7277], ["H", "2a", 0.0514, 0.5133, 0.5046], ["H", "2a", 0.0782, 0.7184, 0.668], ["H", "2a", 0.1296, 0.4492, 0.6847], ["H", "2a", 0.1207, 0.2556, 0.1065], ["H", "2a", 0.133, 0.8584, 0.0485], ["H", "2a", 0.2195, 0.2123, 0.5195], ["H", "2a", 0.2851, 0.3138, 0.3581], ["H", "2a", 0.4173, 0.8377, 0.0901], ["H", "2a", 0.3715, 0.5366, 0.822], ["H", "2a", 0.3969, 0.9632, 0.5559], ["H", "2a", 0.4181, 0.6505, 0.5675], ["H", "2a", 0.4556, 0.7156, 0.8324], ["H", "2a", 0.4801, 0.3813, 0.6003], ["O", "2a", 0.0564, 0.9742, 0.7651], ["O", "2a", 0.1622, 0.7699, 0.3662], ["O", "2a", 0.1636, 0.2, 0.8007], ["Cl", "2a", 0.407, 0.5296, 0.1382]], "relaxed_in": "r²SCAN+rVV10", "starting_structure": "a measured one from the Crystallography Open Database"}, "ground_state": {"method": "r²SCAN+rVV10", "program": "dft", "energy_above_hull_meV_per_atom": 169, "magnetic_order": "none"}, "notes_on_the_results": {"notes": ["Without the coupling, neither edge is a threefold level that lies clear of the other bands, so no split-off energy is given.", "Spins at the valence edge: the band's two branches lie within 1 meV of each other. Near the zone-boundary point k = (0, 0, 0.5) they have no splitting that is linear in k, or one with a coefficient under 0.05 eV Å. The fit gives about 0.022, which is too small to be resolved here.", "Spins at the conduction edge: the band's two branches lie within 1 meV of each other. Near Γ they have no splitting that is linear in k, or one with a coefficient under 0.05 eV Å.", "The remaining notes are on the crystal's structure and ground state.", "Its volume ends 7% smaller than in the measured structure from which it began. The calculation leaves out thermal and zero-point expansion."]}, "run_times": {"this_property": ["r²SCAN single point, 2 runs (62 atoms): 18 s (24 k-points) and 39 s (72 k-points) on 16 vCPUs (Intel Xeon).", "r²SCAN single point with band energies, 2 runs (62 atoms, 24 k-points): 13 s (bands at 56 k-points) and 18 s (bands at 12 k-points) on 16 vCPUs.", "r²SCAN+SOC single point with band energies (62 atoms, 24 k-points, with a search for the band edges over many further k-points): 69 s on 16 vCPUs (AMD EPYC).", "Together these used 42 vCPU-minutes."]}}